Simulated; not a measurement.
{"formula": "NpO2Cl2", "space_group": "Pnma", "property": "Mössbauer parameters", "of": {"nucleus": "237Np"}, "method": {"name": "r²SCAN", "program": "dft", "known_error": "In our tests its isomer shifts missed 6 measured ones by 6 mm/s on average, of a range of 92."}, "notes": ["The parameters are for atoms at rest. They are calculated with harder PAW data than usual. Velocities are for the γ ray of 59.54 keV. They are calculated without the U, on the structure and in the magnetic order that r²SCAN+U gave. The coupling is eQVzz, for the ground level's tabulated quadrupole moment Q of +3886 mb (Stone, IAEA, INDC(NDS)-0833, 2021).", "The isomer shift is against NpAl₂, from the density at the nucleus by a straight line that is fitted to the measured shifts of 6 sites. So few sites, of which only one is in a metal, make the known error itself unsure. The one of Np(VI) was missed by 16 mm/s when it was left out of the fit. We haven't compared this nucleus's calculated couplings with measured ones.", "Spin–orbit coupling is left out, which can move the gradients at and beside Np. In our tests it moved some heavy elements' by next to nothing, and Bi's in Bi₂Se₃ by over half.", "The gradients are those of the magnetic state, whose order, uneven filling of the orbitals or slight distortion can give a site a gradient or an asymmetry that the structure's symmetry forbids.", "The remaining notes are on the crystal's structure and ground state.", "The ground state's moments on neptunium are the spins alone, without the orbital moments that spin–orbit coupling brings. The real moments on neptunium, and their order, may be quite different, or they may vanish.", "With spin–orbit coupling a gap in r²SCAN+U is usually too narrow, so it needn't be nearer the real one than the gap without.", "r²SCAN+U can choose the wrong magnetic order, or give one to a crystal that really has none."], "caution": "The crystal's structure or ground state is in some doubt; see the notes after the results.", "structure": {"cell": {"a": 5.806, "b": 8.402, "c": 8.805}, "sites": [["Np", "4c", 0.0747, 0.25, 0.0724], ["O", "4c", 0.3038, 0.25, 0.9484], ["O", "4c", 0.3442, 0.25, 0.2926], ["Cl", "8d", 0.178, 0.5585, 0.1266]], "relaxed_in": "r²SCAN+U (U = 1 eV on Np)", "starting_structure": "a guess, made by putting other elements into another crystal's structure, and relaxing or resizing it with learned potentials"}, "values": {"sites": {"Np": {"isomer_shift_mm_per_s": -40, "quadrupole_coupling_mm_per_s": null}}}, "ground_state": {"method": "r²SCAN+U", "program": "dft", "energy_above_hull_meV_per_atom": 0, "magnetic_order": "antiferromagnetic"}, "notes_on_the_results": {"notes": ["At Np the calculation gives a quadrupole coupling eQVzz of +169.44 mm/s, from Vzz = +86.6 towards a neighbouring O and η = 0.19, with Vzz in 10²¹ V/m².", "No quadrupole coupling is given as a value, since the f shell may be partly filled, and this calculation can't be relied on for which of its orbitals are filled.", "No hyperfine field is given, since at Np it usually comes mostly from the 5f electrons' orbital moment, which needs spin–orbit coupling.", "The remaining notes are on the crystal's structure and ground state.", "The electrons with a U may settle in several states, and this is the lowest that a search found in this cell."]}, "run_times": {"this_property": ["r²SCAN single point (20 atoms, 24 k-points, spin-polarised): 3.3 min on 4 vCPUs (Intel Xeon).", "r²SCAN single point (20 atoms, 90 k-points, spin-polarised): 1.9 min on 16 vCPUs (Intel Xeon).", "r²SCAN single point with electric field gradients (20 atoms, 90 k-points, spin-polarised, 800 eV cutoff): 6.0 min on 16 vCPUs (Intel Xeon).", "Together these used 2.3 vCPU-hours."]}}